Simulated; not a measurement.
{"formula": "Li3PaNp2Te6", "space_group": "C2/m", "property": "Mössbauer parameters", "of": {"nucleus": "237Np"}, "method": {"name": "r²SCAN+rVV10", "program": "dft", "known_error": "In our tests its isomer shifts missed 6 measured ones by 6 mm/s on average, of a range of 92."}, "notes": ["The parameters are for atoms at rest. They are calculated with harder PAW data than usual. Velocities are for the γ ray of 59.54 keV. The coupling is eQVzz, for the ground level's tabulated quadrupole moment Q of +3886 mb (Stone, IAEA, INDC(NDS)-0833, 2021).", "The isomer shift is against NpAl₂, from the density at the nucleus by a straight line that is fitted to the measured shifts of 6 sites. So few sites, of which only one is in a metal, make the known error itself unsure. The one of Np(VI) was missed by 16 mm/s when it was left out of the fit. We haven't compared this nucleus's calculated couplings with measured ones.", "Spin–orbit coupling is left out, which can move the gradients at and beside Pa, Np and Te. In our tests it moved some heavy elements' by next to nothing, and Bi's in Bi₂Se₃ by over half.", "The gradients are those of the magnetic state, whose order, uneven filling of the orbitals or slight distortion can give a site a gradient or an asymmetry that the structure's symmetry forbids.", "The remaining notes are on the crystal's structure and ground state.", "Few compounds of Pa have been made, so a missing competing phase is likelier than usual.", "A partly filled 5f shell has several states in r²SCAN, and a calculation can end in one that is up to 0.1 eV per atom above the lowest, with another gap and another ranking of the magnetic orders. In our tests, r²SCAN's volumes for metals with moments on uranium, plutonium or americium ran from 6% too small to 15% too large.", "The ground state's moments on protactinium and neptunium are the spins alone, without the orbital moments that spin–orbit coupling brings. The real moments on protactinium and neptunium, and their order, may be quite different, and in many such metals they vanish.", "DFT can miss strong correlation in the 5f bands of protactinium and neptunium, so the real states at the Fermi level may be quite different.", "r²SCAN+rVV10 can give a metal moments that are too large, or that the real one lacks, and can choose the wrong order."], "caution": "The crystal's structure or ground state is in some doubt; see the notes after the results.", "values": {"sites": {"Np": {"isomer_shift_mm_per_s": 24, "quadrupole_coupling_mm_per_s": null}}}, "structure": {"cell": {"a": 7.603, "b": 13.137, "c": 7.516, "beta": 109.51}, "sites": [["Li", "2a", 0, 0, 0], ["Li", "4g", 0, 0.3334, 0], ["Pa", "2d", 0, 0.5, 0.5], ["Np", "4h", 0, 0.1681, 0.5], ["Te", "4i", 0.2565, 0, 0.7611], ["Te", "8j", 0.2467, 0.1646, 0.2363]], "relaxed_in": "r²SCAN+rVV10", "starting_structure": "a calculated one from the Alexandria database"}, "ground_state": {"method": "r²SCAN+rVV10", "program": "dft", "energy_above_hull_meV_per_atom": 30, "magnetic_order": "ferromagnetic", "kind_of_order_is_decided_in_this_method": false}, "notes_on_the_results": {"notes": ["At Np the calculation gives a quadrupole coupling eQVzz of +2.81 mm/s, from Vzz = +1.44 at 50° to its shortest bond (to Te) and η = 0.64, with Vzz in 10²¹ V/m².", "No quadrupole coupling is given as a value, since the f shell may be partly filled, and this calculation can't be relied on for which of its orbitals are filled.", "No hyperfine field is given, since at Np it usually comes mostly from the 5f electrons' orbital moment, which needs spin–orbit coupling.", "The remaining notes are on the crystal's structure and ground state.", "The magnetic order is undecided, since the lowest states are too close to rank with confidence."]}, "run_times": {"this_property": ["r²SCAN+rVV10 single point with electric field gradients, 2 runs (12 atoms, spin-polarised, 800 eV cutoff): 17 min (294 k-points) and 53 min (576 k-points) on 16 vCPUs (Intel Xeon)."]}}